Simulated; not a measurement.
{"formula": "TiCo2Pt", "space_group": "P4/mmm", "property": "magnetocrystalline anisotropy and orbital moments", "method": {"name": "r²SCAN with spin–orbit coupling, by second variation with a local stand-in for r²SCAN's exchange–correlation kernel in the spins' response", "program": "dft", "known_error": "On 20 ferromagnetic metals in our tests, given their measured structures and orders, it had the measured easy direction for 15 and the anisotropy constant within a factor of two for 10, but another order can reverse its sign."}, "notes": ["Orbital moments are means over a site's atoms, within atomic spheres, in second variation, and positive where parallel to the atom's spin.", "The finest k-mesh has 18,522 points, with 42 empty bands and a smearing of 0.1 eV.", "The anisotropy is for 0 K, and includes the dipolar energy. We haven't tested the orbital moments against measurements.", "The remaining notes are on the crystal's structure and ground state.", "r²SCAN puts the magnetic metals Cr, Fe and Co too low in energy beside many of their compounds, so one that has been made can seem unstable, most of all where that element is among its competing phases.", "r²SCAN can give a metal moments that are too large, or that the real one lacks, and can choose the wrong order."], "caution": "Some of these results are doubtful; see the notes after them.", "values": {"anisotropy_constant_MJ_per_m3": -2.47, "anisotropy_energy_meV_per_magnetic_atom": -0.4, "easy_plane_at_right_angles_to": "c", "direction_is_clear_of_the_k_point_error": true, "field_that_turns_it_out_of_the_plane_T": 15, "spin_magnetisation_T": 0.42, "orbital_moments_μB": {"spins along c": {"Ti": -0.011, "Co": 0.071}, "spins along a": {"Ti": -0.011, "Co": 0.046}}}, "structure": {"cell": {"a": 3.692, "c": 3.787}, "sites": [["Ti", "1a", 0, 0, 0], ["Co", "2e", 0, 0.5, 0.5], ["Pt", "1c", 0.5, 0.5, 0]], "relaxed_in": "r²SCAN", "starting_structure": "a calculated one from the Alexandria database"}, "ground_state": {"method": "r²SCAN", "program": "dft", "energy_above_hull_meV_per_atom": 10, "magnetic_order": "ferrimagnetic"}, "notes_on_the_results": {"notes": ["Spin–orbit coupling is added to the collinear state by second variation. In r²SCAN the spin moments within atomic spheres are Ti −0.59, Co 1.44 μB. The magnetic atoms are taken to be those of Co.", "The spins lie in the plane at right angles to c. Along c they cost 0.399 meV per magnetic atom more, so K = −2.47 MJ/m³, to within about 0.58 from the k-points and their smearing.", "In meV per magnetic atom, the energy along a less that along c is made of −0.372 from spin–orbit coupling in second variation and −0.027 from the dipolar fields of every atom's moment (without a sample's shape). Half the change in each element's spin–orbit energy is Ti +0.068, Co +0.259, Pt −0.567. That splits what two elements cause together equally between them, and would add up to the first part if second order were exact. Here the shares add up to −0.240, which is far from it, so they are at best a rough guide to which element causes the anisotropy.", "As a magnet it has no easy axis, and so no magnetic hardness.", "The DFT code's own check of how the spins respond is poor here, so second variation may be far off a self-consistent result."]}, "run_times": {"this_property": ["r²SCAN single point with force-theorem magnetic anisotropy, 2 runs (4 atoms, 686 k-points, spin-polarised): 40 s and 95 s (5,488-point k-mesh for the non-self-consistent bands) on 4 vCPUs (AMD EPYC).", "r²SCAN single point with force-theorem magnetic anisotropy (4 atoms, 686 k-points, 18,522-point k-mesh for the non-self-consistent bands, spin-polarised): 92 s on 16 vCPUs (AMD EPYC).", "pymatgen, Ewald sums of magnetic dipoles: 1 s on 4 vCPUs (AMD EPYC).", "Together these used 34 vCPU-minutes."]}}